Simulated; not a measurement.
{"formula": "RbNaPtP2", "space_group": "Cmcm", "property": "spin–orbit splittings at the band edges", "method": {"name": "r²SCAN with spin–orbit coupling", "program": "dft", "known_error": "In our tests on 11 semiconductors with no atom heavier than tellurium, r²SCAN's split-off energies were typically 5% under the measured ones (in Carrier and Wei, arXiv:cond-mat/0403409), while its gaps are usually too narrow, and its spin splittings have had only one test against measurement (Sakano et al., arXiv:1205.3005)."}, "notes": ["The bands, and so the gap, were made self-consistent with spin–orbit coupling, with no atom moved.", "The crystal has an inversion, which with time reversal keeps every level twofold, so no band's spins are split.", "Coordinates of k are in the reciprocal axes of the conventional cell."], "structure": {"cell": {"a": 6.456, "b": 12.278, "c": 6.067}, "sites": [["Rb", "4c", 0, 0.402, 0.25], ["Na", "4c", 0, 0.7908, 0.25], ["Pt", "4a", 0, 0, 0], ["P", "8g", 0.1689, 0.123, 0.25]], "relaxed_in": "r²SCAN", "starting_structure": "a calculated one, made by putting other elements into a structure from the Materials Project or the Crystallography Open Database and relaxing it with the learned potential PET-OMat"}, "values": {"r²SCAN_gap_without_the_coupling_eV": 0.61, "r²SCAN_gap_with_the_coupling_eV": 0.57, "valence_top_at": "zone-boundary point k = (0, 1, 0)", "conduction_bottom_at": "Γ", "valence_spin_splitting_meV": 0, "valence_spin_splitting_coefficient_α_eV_Å": 0, "conduction_spin_splitting_meV": 0, "conduction_spin_splitting_coefficient_α_eV_Å": 0}, "ground_state": {"method": "r²SCAN", "program": "dft", "energy_above_hull_meV_per_atom": 33, "magnetic_order": "none"}, "notes_on_the_results": {"notes": ["Without the coupling, neither edge is a threefold level that lies clear of the other bands, so no split-off energy is given.", "The remaining notes are on the crystal's structure and ground state.", "At its size, the gap in r²SCAN is typically 20 to 40% too narrow, by our tests, and can be under half the real one."]}, "run_times": {"this_property": ["r²SCAN+SOC single point with band energies (10 atoms, 72 k-points, with a search for the band edges over many further k-points): 9 s on 16 vCPUs (AMD EPYC)."]}}